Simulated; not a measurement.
{"formula": "C16H14N8S2", "space_group": "P2_1/c", "property": "effective masses", "method": {"name": "r²SCAN+rVV10 without spin–orbit coupling or phonons, as the bare bands' conductivity masses, averaged over each edge's carriers at 300 K", "program": "The DFT code and BoltzTraP2 26.3.1"}, "notes": ["A carrier's mass is the harmonic mean over directions.", "The distance to the next band is the least at one k-point, among the states within 0.1 eV of the edge.", "Coordinates of k are in the reciprocal axes of the conventional cell.", "The remaining notes are on the crystal's structure and ground state.", "In a crystal of molecules, the gap in r²SCAN+rVV10 was typically 35 to 45% narrower than by G₀W₀ in our tests."], "caution": "Some of these results are doubtful; see the notes after them.", "values": {"electron_mass_mₑ": 3.0, "electron_masses_by_direction_mₑ": {"at 2° from the normal to the bc plane": 1.6, "along b": 3.6, "at 2° from c": 9.6}, "electron_density_of_states_mass_mₑ": 3.6, "effective_density_of_conduction_states_at_300_K_per_cm3": 1.7e+20, "conduction_bottom_at": "zone-boundary point k = (0.5, 0, 0)", "distance_to_the_next_conduction_band_eV": 0.0, "hole_mass_mₑ": 4.3, "hole_masses_by_direction_mₑ": {"at 21° from c": 2.6, "along b": 5.2, "at 7° from [101]": 8.2}, "hole_density_of_states_mass_mₑ": 4.1, "effective_density_of_valence_states_at_300_K_per_cm3": 2.1e+20, "valence_top_at": "Γ", "distance_to_the_next_valence_band_eV": 0.0}, "structure": {"cell": {"a": 9.304, "b": 13.439, "c": 6.726, "beta": 102.26}, "sites": [["C", "4e", 0.0289, 0.0383, 0.4354], ["C", "4e", 0.1213, 0.5926, 0.6861], ["C", "4e", 0.3553, 0.6747, 0.6382], ["C", "4e", 0.3458, 0.2112, 0.7973], ["C", "4e", 0.4055, 0.7275, 0.1535], ["C", "4e", 0.3978, 0.114, 0.8125], ["C", "4e", 0.452, 0.5949, 0.6547], ["C", "4e", 0.4447, 0.21, 0.3143], ["H", "4e", 0.0515, 0.5559, 0.203], ["H", "4e", 0.0611, 0.1071, 0.5193], ["H", "4e", 0.2291, 0.226, 0.7722], ["H", "4e", 0.3272, 0.6669, 0.1393], ["H", "4e", 0.3209, 0.0526, 0.8028], ["H", "4e", 0.4107, 0.5194, 0.6371], ["H", "4e", 0.4039, 0.1344, 0.3025], ["N", "4e", 0.0201, 0.1103, 0.8881], ["N", "4e", 0.024, 0.188, 0.017], ["N", "4e", 0.1058, 0.7176, 0.4741], ["N", "4e", 0.2014, 0.658, 0.6019], ["S", "4e", 0.1961, 0.504, 0.8642]], "relaxed_in": "r²SCAN+rVV10", "starting_structure": "a measured one from the Crystallography Open Database"}, "ground_state": {"method": "r²SCAN+rVV10", "program": "dft", "energy_above_hull_meV_per_atom": 294, "magnetic_order": "none"}, "notes_on_the_results": {"notes": ["The remaining notes are on the crystal's structure and ground state.", "Its volume ends 6% smaller and its cell's c ends 6% shorter than in the measured structure from which it began. The calculation leaves out thermal and zero-point expansion."], "on_the_method": {"known_error": "We have no test on crystals of molecules or on bands as narrow as its holes', whose masses depend strongly on the functional, and whose real carriers often hop as small polarons."}}, "run_times": {"this_property": ["r²SCAN+rVV10 single point with band energies, 5 runs (80 atoms, 12 k-points): from 18 s (bands at 28 k-points) to 2.5 min (bands at 320 k-points) on 16 vCPUs (Intel Xeon), summing to 7.7 min.", "BoltzTraP2, band interpolation and Boltzmann transport (80 atoms, 10 bands, 447 irreducible k-points): 4 s on 4 vCPUs (AMD EPYC).", "Together these used 2.1 vCPU-hours."]}}